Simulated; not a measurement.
{"formula": "NiO", "space_group": "Fm-3m", "property": "the elastic constants, and the bulk, shear and Young's moduli, in a hybrid", "method": {"name": "small strains in a hybrid, starting from the crystal as relaxed in B3LYP", "program": "dft", "run_in": "B3LYP", "as_run": ["The DFT code strained the relaxed crystal in B3LYP. Its stresses aren't corrected for its coarse k-mesh, since r²SCAN may not hold this insulator's state."], "in_general": "The crystal is strained slightly along each independent direction, in the hybrid that relaxed it and its own magnetic order. Each cell's atoms are relaxed on a coarse k-mesh, and r²SCAN's change of stress on a fine one corrects for that, except in a magnetic or correlated insulator, or where a strain nearly closes r²SCAN's gap. The moduli are Hill's means at 0 K. The DFT code relaxes the crystal and each strained cell's atoms, and gives the stresses. Our own scripts combine them and fit the constants."}, "caution": "Some of these results are doubtful; see the notes after them.", "values": {"bulk_modulus_in_GPa": 196, "shear_modulus_in_GPa": 101, "Young's_modulus_in_GPa": 258}, "structure": {"cell": {"a": 4.22}, "sites": [["Ni", "4a", 0, 0, 0], ["O", "4b", 0.5, 0.5, 0.5]], "relaxed_in": "B3LYP", "starting_structure": "a measured one from the Crystallography Open Database"}, "notes_on_the_results": {"notes": ["The DFT code strained the relaxed crystal in B3LYP. Its stresses aren't corrected for its coarse k-mesh, since r²SCAN may not hold this insulator's state.", "Elastic constants in GPa (atoms relaxed under strains of about 1%, averaged over magnetic domains): C₁₁ = 345, C₁₂ = 122, C₄₄ = 94.1.", "A polycrystal, by Hill's mean: bulk modulus 196 GPa, shear modulus 101 GPa, Young's modulus 258 GPa, Poisson's ratio 0.28."]}, "run_times": {"this_calculation": ["B3LYP relaxation in a fixed cell for the elastic constants, 5 runs (4 atoms, 196 k-points, spin-polarised, 1 step): 13 to 29 s each on 16 vCPUs, summing to 2.1 min."]}}